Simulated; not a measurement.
{"formula": "LiNbO3", "space_group": "R3c", "property": "the elastic constants, and the bulk, shear and Young's moduli", "method": {"name": "small strains, starting from the crystal as relaxed in r²SCAN", "program": "our DFT code", "run_in": "r²SCAN", "as_run": ["Our DFT code strained the relaxed crystal, in r²SCAN."], "in_general": "The cell is strained slightly along each independent direction, its atoms are relaxed, and the elastic constants are read from the stresses, in the ground state's own method and magnetic order. The moduli are Hill's means for a dense polycrystal at 0 K. They say how a perfect crystal gives at first, and nothing of when it yields or breaks. Our DFT code, VASP or ABINIT gives the forces and stresses, and our own scripts fit the constants to them. Outside our DFT code they also relax the atoms, and they correct VASP's stress for its cutoff."}, "notes": ["Our DFT code strained the relaxed crystal, in r²SCAN."], "values": {"bulk_modulus_in_GPa": 117, "shear_modulus_in_GPa": 67, "Young's_modulus_in_GPa": 169}, "structure": {"cell": {"a": 5.138, "c": 13.885}, "sites": [["Li", "6a", 0, 0, 0], ["Nb", "6a", 0, 0, 0.218], ["O", "18b", 0.0448, 0.3436, 0.281]], "relaxed_in": "r²SCAN", "starting_structure": "a measured one from the Crystallography Open Database"}, "notes_on_the_results": {"notes": ["Elastic constants in GPa (atoms relaxed under strains of about 1%, x along a and y in the plane of a and b): C₁₁ = 207, C₁₂ = 61.9, C₁₃ = 68.7, C₃₃ = 240, C₄₄ = 59.1, C₁₄ = 10.9.", "A polycrystal, by Hill's mean: bulk modulus 117 GPa, shear modulus 67.1 GPa, Young's modulus 169 GPa, Poisson's ratio 0.26."]}, "run_times": {"this_calculation": ["Our DFT code, r²SCAN relaxation in a fixed cell for the elastic constants, 4 runs (10 atoms, 6×6×6 k-mesh, 9 steps): 47 to 70 s each on 16 vCPUs, summing to 3.7 min.", "Our DFT code, r²SCAN relaxation in a fixed cell for the elastic constants (10 atoms, 6×6×6 k-mesh, 1 step): 6 s on 4 vCPUs (AMD EPYC).", "Together these used 60 vCPU-minutes."]}}